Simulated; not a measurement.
{"formula": "Lu2MoO6", "space_group": "I-42m", "property": "second-order optical susceptibility", "method": {"name": "r²SCAN perturbation theory to third order, for the electrons at low frequency with the ions held", "program": "The DFT code, with our own scripts for the figures over directions", "known_error": "In our tests on 17 crystals with gaps over 1.5 eV in r²SCAN, a main entry was typically 15% from the one measured with infrared light and at worst 3 times it, in NaNO₂, and small entries were far rougher."}, "notes": ["The response has local fields but no excitons, and keeps r²SCAN's own gap, which is about 3.7 eV on its k-mesh, though a mesh can miss the band edges.", "d is half of χ⁽²⁾, in Voigt's notation with x, y and z along a, b and c. Symmetry, and Kleinman's at low frequency, gives the entries that aren't listed, and all change sign in the inverted crystal.", "A powder's d is Kurtz and Perry's root mean square over orientations, which ignores phase matching. The largest d is a size, without its sign.", "Miller's ratio is the powder's d over the cube of the mean linear susceptibility.", "The remaining notes are on the crystal's structure and ground state.", "In a wide-gap oxide of Ti, V, Nb, Ta, Mo or W, the gap in r²SCAN is typically 0 to 15% below the measured edge of absorption, by our tests."], "values": {"powder_d_pm_per_V": 1.5, "largest_d_with_pump_and_harmonic_polarised_alike_pm_per_V": 2.05, "light_polarised_for_that_d": "at θ = 55° from z and φ = 45° from x", "d_pm_per_V": {"d14": 1.78}, "refractive_indices_for_light_polarised": {"across c": 2.008, "along c": 1.984}, "miller_ratio_pm_per_V": 0.056}, "structure": {"cell": {"a": 4.007, "c": 15.108}, "sites": [["Lu", "4e", 0, 0, 0.3144], ["Mo", "2a", 0, 0, 0], ["O", "4d", 0, 0.5, 0.25], ["O", "8i", 0.2458, 0.2458, 0.0718]], "relaxed_in": "r²SCAN", "starting_structure": "a calculated one from the Alexandria database"}, "ground_state": {"method": "r²SCAN", "program": "dft", "energy_above_hull_meV_per_atom": 63, "magnetic_order": "none"}, "notes_on_the_results": {"notes": ["The remaining notes are on the crystal's structure and ground state.", "The crystal lies 63 meV per atom above another structure of this formula, one from the Materials Project in space group C2/c."]}, "run_times": {"this_property": ["r²SCAN DFPT Raman tensors and χ⁽²⁾ with their ground state (9 atoms, 4×4×4 k-mesh, 5×5×5 k-mesh for the density and further k-points of its own for the field's response): 25 s on 16 vCPUs (AMD EPYC)."]}}